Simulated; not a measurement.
{"formula": "Ga2O3", "space_group": "C2/m", "property": "the electronic and static permittivities, Born charges and optical vibrations at Γ", "method": {"name": "the dielectric response, starting from the crystal as relaxed in LDA", "program": "our DFT code", "run_in": "LDA", "as_run": ["Our DFT code calculated the response to a field and the vibrations at Γ by perturbation theory in LDA, for the relaxed crystal."], "by_quantity": ["birefringence: LDA, of the electrons alone, at long wavelengths; in size", "refractive index: LDA, of the electrons alone, at long wavelengths"], "in_general": "Perturbation theory gives the electronic permittivity and, except in most magnets, the Born charges. Where it can't take the ground state's functional, another stands in. Harmonic vibrations give the ions' part. Against measurements, r²SCAN's electronic permittivity was typically 5% off (HSE06's 2%), at worst 31% high or 66% low, and the top frequency 3%. Across 120 crystals, r²SCAN's static permittivity was typically 4% off below 20, and 21% above. Our DFT code gives the electrons' response and force constants. A repeat uses VASP. Our own scripts take slopes where runs give only forces or Berry phases, impose symmetry and sum rules, find the modes, and apply Gonze and Lee's formulas."}, "notes": ["Our DFT code calculated the response to a field and the vibrations at Γ by perturbation theory in LDA, for the relaxed crystal."], "values": {"electronic_permittivity": 4.08, "static_permittivity": 11.4, "refractive_index": 2.019, "birefringence": 0.027, "lowest_optical_vibration_at_Γ_in_cm⁻¹": 109, "highest_vibration_at_Γ_without_the_longitudinal_shift_in_cm⁻¹": 758, "highest_vibration_at_Γ_with_the_longitudinal_shift_in_cm⁻¹": 786}, "structure": {"cell": {"a": 12.135, "b": 3.016, "c": 5.751, "beta": 103.75}, "sites": [["Ga", "4i", 0.0907, 0, 0.295], ["Ga", "4i", 0.3411, 0, 0.1857], ["O", "4i", 0.1657, 0, 0.6093], ["O", "4i", 0.1731, 0, 0.0622], ["O", "4i", 0.4964, 0, 0.7559]], "relaxed_in": "LDA", "starting_structure": "a measured one from the Crystallography Open Database"}, "notes_on_the_results": {"notes": ["Electronic permittivity ε∞, with the ions held: 4.11 along b, and from 4.01 to 4.11 in the plane of a and c, with a mean of 4.08. Well below the gap and above the vibrations, the mean gives a refractive index of 2.019, and the birefringence is 0.027.", "Born charges in e, as means over directions: Ga1 +2.88 (principal values +2.63, +2.87 and +3.14), Ga2 +3.25, O1 −2.01 (principal values −2.48, −2.09 and −1.46), O2 −2.16 (principal values −2.48, −2.03 and −1.96), O3 −1.97 (principal values −2.32, −2.25 and −1.34).", "Static permittivity, with the ions free and the cell held: 10.5 along b, and from 10.4 to 13.2 in the plane of a and c, with a mean of 11.4. Of the 7.30 that the ions add to the mean, 2.03 comes from the vibration at 195 cm⁻¹ (kinetic energy 86% O and 14% Ga), 1.10 from that at 430 cm⁻¹ (86% O and 14% Ga) and 1.08 from that at 304 cm⁻¹ (92% O). The polar vibrations' mean frequency, weighted by what each adds and taken over inverse squares, is 278 cm⁻¹.", "Optical vibrations at Γ, without the longitudinal shift, run from 109 to 758 cm⁻¹, and number 27. The lowest one's kinetic energy is 90% Ga, and the highest one's 98% O. With the field that a long polar wave brings, the highest frequency in any direction is 786 cm⁻¹, and that vibration's kinetic energy is 86% O and 14% Ga."]}, "run_times": {"this_calculation": ["Our DFT code, LDA DFPT Γ-point phonons, permittivity and Born charges with their ground state (10 atoms, 160 k-points, 640-point k-mesh for the field's response in a reduced basis): 3.9 min on 16 vCPUs (AMD EPYC)."]}}